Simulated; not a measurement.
{"formula": "Sr3AlAs3", "space_group": "Cmce", "property": "point defect", "of": {"defect": "interstitial Al"}, "method": {"name": "DD-RSH-CAM supercell at one k-point, with the atoms held where r²SCAN+rVV10 left them after a search in PBEsol, and corrected for its size", "program": "VASP 6.6.1, with our DFT code for the band gap and the permittivities, and pydefect 0.10.1 for the correction"}, "notes": ["Charges from +3 to +1 were calculated, in a supercell of 56 atoms whose images lie 10.1 Å apart. There, at one mean-value k-point, away from Γ, VASP relaxed eight defect structures with PBEsol, and then, with r²SCAN+rVV10, the best at each charge that the defect held. A relaxation stops, often at its first step in the second functional, once it is predicted to gain under 4 meV more in the first or 8 meV in the second, and that gain is counted. One that runs out of steps may have up to 50 meV left. The size correction (after Kumagai and Oba) uses a static permittivity of 14.7 to 16.5 by axis.", "Only its likeliest places were calculated, so a lower one may have been missed. Only the nearest neighbours are listed, so longer bonds may be left out.", "The remaining notes are on the crystal's structure and ground state.", "The gap in r²SCAN+rVV10 is typically 20 to 30% too narrow, by our tests."], "caution": "The crystal's structure or ground state is in some doubt; see the notes after the results.", "values": {"host_band_gap_eV": 1.74, "stable_charges": null, "transition_levels": [{"charges": "+3/+1", "above_valence_band_eV": null, "below_conduction_band_eV": null}, {"charges": "+1/0", "above_valence_band_eV": null, "below_conduction_band_eV": null}]}, "structure": {"cell": {"a": 19.129, "b": 6.564, "c": 12.688}, "sites": [["Sr", "8f", 0, 0.174, 0.1512], ["Sr", "16g", 0.1769, 0.1877, 0.8687], ["Al", "8d", 0.4153, 0, 0], ["As", "8f", 0, 0.2096, 0.3976], ["As", "16g", 0.1586, 0.2042, 0.6201]], "relaxed_in": "r²SCAN+rVV10", "starting_structure": "a measured one from the Crystallography Open Database"}, "ground_state": {"method": "r²SCAN+rVV10", "program": "our DFT code", "energy_above_hull_meV_per_atom": 0, "magnetic_order": "none"}, "notes_on_the_results": {"notes": ["VASP then ran DD-RSH-CAM on two of the defect's structures and on the perfect cell, with the atoms held. Those are the states that were stable in r²SCAN or might become so, and the hybrid hasn't tested any other charge. The valence-band top is the perfect cell's highest level, moved by r²SCAN's step from its k-point to the true top, and the gap of 1.7 eV is DD-RSH-CAM's by our DFT code. DD-RSH-CAM's share of exact exchange falls from 100% at short range to 13% at long range, which is the inverse of the crystal's electronic permittivity, and is half way between at 0.4 Å.", "The study in r²SCAN has these doubts. Whether a charge more negative than +2 is stable isn't known, since that turns on an energy that this method can't give. The hybrid ran only on its structures, so a level beside a charge of 0 isn't settled here either.", "As the Fermi level rises through the gap, the defect's charge seems to go from +3 to +1, then 0. (+3/+1) isn't settled: at a charge of +2, the search for a trapped electron found only one that has at most a quarter of its orbital on any one atom, and whose depth this method can't give. Such a carrier can still be a small polaron that one atom shares with its neighbours. By r²SCAN or r²SCAN+rVV10, with the self-interaction taken out, most that we examined had over two thirds of their orbital on seven atoms. Whatever that state's energy, the charges +3 and +1 cross 1.10 eV above the valence-band top and 0.63 eV below the conduction-band bottom. The charge of +1 may not be stable at all, since the state at a charge of +2 may lie lower. (+1/0) isn't settled: at a charge of 0, its electron might trap itself in so polar a crystal, and no distortion that would trap it was calculated. It isn't known whether the defect can turn negative.", "Counting from the valence-band top, the study from r²SCAN+rVV10's energies, in HSE06's gap of 1.6 eV, has (+3/+1) unsettled at 0.94 eV; (+1/0) not settled. Not all of that study's levels are settled.", "At a charge of +3, it has 4 As at 2.50 to 2.56 Å. At a charge of +1, it has 3 As at 2.47 to 2.64 Å, 1 Sr at 2.87 Å and 1 Al at 3.01 Å.", "The remaining notes are on the crystal's structure and ground state.", "Learned potentials relaxed some other structures of this formula and put them higher, and DFT didn't calculate them, so one may still be lower."], "on_the_method": {"known_error": "This sort of defect wasn't checked systematically, but donors' levels deeper than 0.1 eV were 0.4 eV from measured ones on average, and anion vacancies' 0.2 eV."}}, "run_times": {"this_property": ["Our DFT code, r²SCAN DFPT permittivity and Born charges with their ground state (28 atoms, 45 k-points, further k-points of its own for the field's response): 3.3 min on 16 vCPUs (AMD EPYC).", "Our DFT code, RPA@r²SCAN dielectric matrix at one q-point with its ground state (28 atoms, 3 k-points, 3,323 empty bands, 100 eV screening cutoff): 9.1 min on 16 vCPUs (Intel Xeon).", "Our DFT code, DD-RSH-CAM single point (28 atoms, 12 k-points): 3.2 min on 32 vCPUs (AMD EPYC).", "Our DFT code, r²SCAN single point (28 atoms, 12 k-points): 18 s on 4 vCPUs (AMD EPYC).", "Our DFT code, r²SCAN single point (28 atoms, 48 k-points): 16 s on 16 vCPUs (AMD EPYC).", "Our DFT code, r²SCAN single point with band energies (28 atoms, 12 k-points, bands at 31 k-points): 17 s on 16 vCPUs (AMD EPYC).", "Our DFT code, r²SCAN single point with band energies (28 atoms, 12 k-points, bands at 4 k-points): 22 s on 4 vCPUs (AMD EPYC).", "Our DFT code, HSE06 single point (28 atoms, 12 k-points): 2.5 min on 32 vCPUs (AMD EPYC).", "Our DFT code, r²SCAN single point with band energies (28 atoms, 45 k-points, bands at 4 k-points): 46 s on 4 vCPUs (Intel Xeon 6975P-C).", "Our DFT code, r²SCAN DFPT Γ-point phonons, permittivity and Born charges with their ground state (28 atoms, 45 k-points, further k-points of its own for the field's response): 18 min on 16 vCPUs (AMD EPYC).", "pydefect, finite-size charge corrections, 19 runs: 2 to 4 s each on 4 vCPUs, summing to 47 s.", "Its runs, timed or not, include those on the perfect crystal, and the semilocal search for the defect's structures."]}}